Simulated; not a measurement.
{"fragment": "SiHCl3", "formula": "SiHCl3", "covered_by": "CH2CHCH2*, 6 in the cell, or 5.2 a nm²", "face": "NiSi₂(111)", "about": "Part of a network of reactions for the thermal atomic layer deposition of NiSi2 on itself. The slab was cut from the crystal at rev-vdW-DF2's lattice (a = 5.437 Å), and is 10.9 Å thick, with its lowest 50% of atoms held and Si outermost. In rev-vdW-DF2 it had the lowest surface energy of 18 endings of 9 low-index faces that aren't polar, each in its smallest cell, at chemical potentials midway between those of the film's equilibria with its two neighbouring solids. In rev-vdW-DF2's tests of this slab with Cl, CO and an adatom, a finer k-mesh than the energies' moved an energy of adsorption by up to 0.02 eV (2.5%), a wider cell (where the site was the same) by 0.009 eV (1.1%), and more held layers by 0.01 eV (1.2%), where the percentages are of those energies' mean size.", "method": "Plane-wave PAW DFT in our DFT code. rev-vdW-DF2 made the structures and vibrations, from starts that learned potentials proposed, and r²SCAN+rVV10, optB88-vdW and RPBE are single points on those structures. optB88-vdW is close kin to rev-vdW-DF2, so their agreement shows little. RPBE has no dispersion, so it binds large fragments too weakly, to the slab and to each other. A star marks what is adsorbed. Energies are electronic, with no zero-point energy unless they say so. PET-MAD ran with D3 dispersion. The slab is Ni36Si72, with its lowest 54 atoms held, in a cell of 1.15 nm² by 32.5 Å, with a dipole correction. Its k-mesh is 2×2 shifted for structures and 3×3 shifted for energies, which are extrapolated from a Gaussian smearing of 0.2 eV. Each energy had a search for lower electronic states. rev-vdW-DF2's also tested for a magnet, and the other methods have spin only where it found one. In a bond or a structure the slab's atoms are marked (s) and the layer's (l), and z is from the slab's highest atom under the layer alone. Atoms count as bonded within 1.22 times the sum of their covalent radii plus 0.1 Å, and hollows of different stacking aren't told apart. Wavenumbers are with the slab held still, so by the reduced mass the stretch of a bond to one of its atoms is too low, by up to about half where that atom is much the lighter. The layer is held still too, so the stretch of a heavy atom's bond to one of its light atoms can be several times too low. The layer's copies are spectators, and whatever the equation names is added to them. Every structure has that same count, which stay whole on the slab but are arranged anew, and its energy is taken against the layer alone, as its own search arranged it, which needn't be the lowest way. What is added can squeeze the spectators into the rest of a small cell, which can cost more than on a wide face at this coverage. Only a metal atom that is added, bare or in a complex, may bond to spectators, and not if one of its ligands is their like. Any other bond to one counts as another species, and so as another step. Whether such a layer would form, or last at a process's temperature, isn't tested here.", "the_layer_alone_in_rev-vdW-DF2": {"copies_by_their_bonds": {"C to 1 Si": 4, "C to 1 Si (×3)": 2}, "it_rebuilds_the_face": "It moves atoms of the slab by up to about 0.9 Å."}, "known_errors": ["Against 9 binding energies of H, O and small molecules on Ru, Rh and Ir, derived from measurements, the mean absolute error was 0.33 eV (29% of the mean size) in rev-vdW-DF2, 0.49 (43%) in r²SCAN+rVV10, 0.33 (29%) in optB88-vdW and 0.29 (25%) in RPBE. In rev-vdW-DF2, all of them were too strong. RPBE's error is mostly that of NH₃ and two alkanes, which it binds too weakly or not at all. In rev-vdW-DF2, 7 differences between them of over 0.2 eV (0.61 on average) were 25% off, and 100% had the right sign. So rev-vdW-DF2 missed our pass mark (0.2 eV and 25%, with differences under 50% off and 85% right in sign). Trends between faces are barely tested. No measured case had a halogen, a precursor or a large ligand, or was on Mo or a compound.", "That check is of clean faces. Among spectators only two values were checked, water's binding among O on Ru and CO's barrier to burning among O on Rh (with 0.44 of a layer, against the measured 0.5), and the mean absolute error was 0.18 eV (20% of the mean size) in rev-vdW-DF2, 0.33 (37%) in r²SCAN+rVV10, 0.18 (21%) in optB88-vdW and 0.27 (30%) in RPBE. These are too few for a pass.", "A lower arrangement may exist. A fragment that is no step's reactant has seldom had such a start.", "Of 161 random states and tops on covered faces, a search twice as long from another seed found one lower by over 0.1 eV for 29 (18%), by 1.12 eV at most, and only a higher one for 25. It found one for 1 of the 2 that had none.", "In 14 random cases with no spin in the narrower cells, VASP's r²SCAN+rVV10 gave the saddles' heights over their two ends within 0.008 eV of this program's on average (1.0% of their mean size), and 0.04 eV at worst."], "search": "The learned potential PET-MAD relaxed 112 starts, and then 64 changes to the lowest. The starts brought the free molecule down onto the layer or into a hole in it, or took its poses from the clean face, so a lower form may lie behind a barrier. Some were set aside, as one of the slab's atoms left its site (2 starts); a spectator rose out of contact with the slab (1 start); two spectators came within bonding distance (1 start). Another learned potential relaxed the lowest again. DFT relaxed 6 of the proposed structures.", "reaction": "SiHCl3(g) → SiHCl3*", "its_energy_eV": {"covered": {"rev-vdW-DF2": -0.43, "r²SCAN+rVV10": -0.55, "optB88-vdW": -0.52, "signs": "differ, but only by RPBE's"}, "clean": {"rev-vdW-DF2": -0.39, "r²SCAN+rVV10": -0.41, "optB88-vdW": -0.5, "RPBE": 0.23}}, "rise_from_the_clean_face_eV": {"rev-vdW-DF2": -0.04, "r²SCAN+rVV10": -0.14, "optB88-vdW": -0.02, "signs": "too near zero to tell"}, "in_rev-vdW-DF2": {"bonded": "it lies clear of the slab", "bonded_on_the_clean_face": "no bond to the slab", "bonds_to_the_slab_Å": "none, and the nearest contact is 4.31 Å", "own_bonds_Å": {"Cl1–Si2": 2.04, "Si2–H3": 1.48, "Si2–Cl4": 2.04, "Si2–Cl5": 2.05}, "bader_charge_e": -0.01, "bader_charges_e": {"Cl1": -0.73, "Si2": 2.81, "H3": -0.62, "Cl4": -0.73, "Cl5": -0.73}, "work_function_eV": {"the_layer_alone": 3.99, "with_it": 3.88}, "wavenumbers_cm-1": "20 21 28 34 42 50 164 165 235 467 564 573 767 775 2230", "to_the_nearest_spectators_Å": ["Cl5–H(l) 2.94", "Cl4–H(l) 2.96", "Cl5–H(l) 3.17"], "structure_Å": "Cl1 0.00 0.00 6.26; Si2 -1.64 -0.43 5.11; H3 -2.86 -0.19 5.90; Cl4 -1.58 -2.38 4.52; Cl5 -1.65 0.78 3.46; H(l) -3.39 2.28 1.63; H(l) -0.48 -3.11 1.87; H(l) -1.63 3.34 1.58"}, "notes_on_the_results": {"doubts": ["SiHCl3*, with the layer, moves an atom of the slab by about 1.05 Å, so it doesn't simply lie on the face as that was cut."]}, "run_times": ["a search for a fragment's layers with the learned potential PET-MAD (196 atoms): 9,263 s on 16 vCPUs (AMD EPYC).", "anneals by molecular dynamics, and relaxations with a learned potential, and not DFT (156 atoms): 119 s on one shared H100.", "relaxations with a learned potential, and not DFT, 2 runs (156 to 161 atoms): 1 to 5 s each on one shared H100.", "rev-vdW-DF2 relaxation of a slab in our DFT code, 11 runs (156 to 161 atoms): 159 to 770 s each on 16 vCPUs (AMD EPYC, Intel Xeon).", "rev-vdW-DF2 single point on a slab in our DFT code, with a search for lower electronic states, 4 runs (156 to 161 atoms): 42 to 478 s each on 16 vCPUs (AMD EPYC).", "a search for a fragment's poses with the learned potential PET-MAD (113 atoms): 843 s on 16 vCPUs (Intel Xeon).", "a search for a fragment's poses among spectators with the learned potential PET-MAD (161 atoms): 2,770 s on 16 vCPUs (Intel Xeon).", "r²SCAN+rVV10 single point on a slab in our DFT code, with a search for lower electronic states, 2 runs (156 to 161 atoms): 218 to 789 s each on 16 vCPUs (AMD EPYC, Intel Xeon).", "optB88-vdW single point on a slab in our DFT code, with a search for lower electronic states, 2 runs (156 to 161 atoms): 85 to 112 s each on 16 vCPUs (AMD EPYC, Intel Xeon).", "RPBE single point on a slab in our DFT code, with a search for lower electronic states, 2 runs (156 to 161 atoms): 71 to 104 s each on 16 vCPUs (AMD EPYC).", "rev-vdW-DF2 force constants of an adsorbate by finite differences in our DFT code (161 atoms): 639 s on 16 vCPUs (AMD EPYC)."]}